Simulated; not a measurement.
{"formula": "BaNb7O9", "space_group": "P4/mmm", "property": "shifts of the vibrations at Γ with pressure", "method": {"name": "harmonic modes at Γ, from force constants by perturbation theory in r²SCAN, in cells with 2% less and more volume, with the shape and atoms relaxed", "program": "The DFT code, with our own scripts for the modes and their slopes", "known_error": "In our only test on a metal, Sb, the slope was nearly twice the measured one, while in 14 insulators without moments, half of 62 measured slopes, all under 10 cm⁻¹ per GPa, were met within 0.4."}, "notes": ["A Grüneisen parameter is −d ln ν/d ln V, and a slope is that times the frequency over the bulk modulus, both at zero pressure and 0 K.", "In our tests, two codes' Grüneisen parameters differed by up to 0.15 for lines above 170 cm⁻¹, and mostly by up to 0.4 for those from 90 to 150, and none under 90 was compared. For a line near 90 cm⁻¹ that pressure softens fast, they were −5.9 and −4.4.", "The k-points can move a metal's low modes far: in our tests a denser mesh raised one by half in one metal, and made a large imaginary one real in another."], "caution": "Some of these results are doubtful; see the notes after them.", "values": {"highest_mode_slope_cm-1_per_GPa": 4.1, "highest_mode_gruneisen_parameter": 1.54, "least_gruneisen_parameter_of_modes_from_50_cm-1": -0.57, "modes": [{"frequency_cm-1": 84, "symmetry": "Eu", "allowed_in": "infrared", "gruneisen_parameter": 3.8, "slope_cm-1_per_GPa": 1.5, "kinetic_energy_and_motion": "Ba 81%, Nb 17%"}, {"frequency_cm-1": 92, "symmetry": "Eg", "allowed_in": "Raman", "gruneisen_parameter": 0.9, "slope_cm-1_per_GPa": 0.4, "kinetic_energy_and_motion": "Nb 87%"}, {"frequency_cm-1": 113, "symmetry": "A2u", "allowed_in": "infrared", "gruneisen_parameter": 3.1, "slope_cm-1_per_GPa": 1.6, "kinetic_energy_and_motion": "Ba 81%, Nb 16%"}, {"frequency_cm-1": 143, "symmetry": "Eu", "allowed_in": "infrared", "gruneisen_parameter": 1.4, "slope_cm-1_per_GPa": 0.9, "kinetic_energy_and_motion": "Nb 73%, O 23%"}, {"frequency_cm-1": 157, "symmetry": "Eu", "allowed_in": "infrared", "gruneisen_parameter": 2.5, "slope_cm-1_per_GPa": 1.9, "kinetic_energy_and_motion": "Nb 91%"}, {"frequency_cm-1": 168, "symmetry": "Eg", "allowed_in": "Raman", "gruneisen_parameter": 1.5, "slope_cm-1_per_GPa": 1.2, "kinetic_energy_and_motion": "Nb 92%"}, {"frequency_cm-1": 172, "symmetry": "A2u", "allowed_in": "infrared", "gruneisen_parameter": 1.79, "slope_cm-1_per_GPa": 1.4, "kinetic_energy_and_motion": "Nb 94%"}, {"frequency_cm-1": 172, "symmetry": "A1g", "allowed_in": "Raman", "gruneisen_parameter": 2.46, "slope_cm-1_per_GPa": 2.0, "kinetic_energy_and_motion": "Nb 83%, O 17%"}, {"frequency_cm-1": 179, "symmetry": "Eu", "allowed_in": "infrared", "gruneisen_parameter": 0.91, "slope_cm-1_per_GPa": 0.8, "kinetic_energy_and_motion": "Nb 88%"}, {"frequency_cm-1": 191, "symmetry": "B2u", "allowed_in": "neither Raman nor infrared", "gruneisen_parameter": 0.92, "slope_cm-1_per_GPa": 0.8, "kinetic_energy_and_motion": "Nb 92%"}, {"frequency_cm-1": 192, "symmetry": "Eg", "allowed_in": "Raman", "gruneisen_parameter": 1.66, "slope_cm-1_per_GPa": 1.5, "kinetic_energy_and_motion": "Nb 95%"}, {"frequency_cm-1": 220, "symmetry": "B1g", "allowed_in": "Raman", "gruneisen_parameter": 1.35, "slope_cm-1_per_GPa": 1.4, "kinetic_energy_and_motion": "Nb 95%"}, {"frequency_cm-1": 230, "symmetry": "A2u", "allowed_in": "infrared", "gruneisen_parameter": 1.39, "slope_cm-1_per_GPa": 1.5, "kinetic_energy_and_motion": "Nb 97%"}, {"frequency_cm-1": 246, "symmetry": "Eu", "allowed_in": "infrared", "gruneisen_parameter": 1.08, "slope_cm-1_per_GPa": 1.2, "kinetic_energy_and_motion": "O 82%, Nb 17%"}, {"frequency_cm-1": 281, "symmetry": "A1g", "allowed_in": "Raman", "gruneisen_parameter": 1.89, "slope_cm-1_per_GPa": 2.5, "kinetic_energy_and_motion": "Nb 95%"}, {"frequency_cm-1": 313, "symmetry": "Eu", "allowed_in": "infrared", "gruneisen_parameter": -0.1, "slope_cm-1_per_GPa": -0.1, "kinetic_energy_and_motion": "O 90%"}, {"frequency_cm-1": 316, "symmetry": "Eu", "allowed_in": "infrared", "gruneisen_parameter": 0.53, "slope_cm-1_per_GPa": 0.8, "kinetic_energy_and_motion": "O 86%"}, {"frequency_cm-1": 316, "symmetry": "Eg", "allowed_in": "Raman", "gruneisen_parameter": 0.72, "slope_cm-1_per_GPa": 1.1, "kinetic_energy_and_motion": "O 87%"}, {"frequency_cm-1": 321, "symmetry": "A2u", "allowed_in": "infrared", "gruneisen_parameter": -0.52, "slope_cm-1_per_GPa": -0.8, "kinetic_energy_and_motion": "O 94%"}, {"frequency_cm-1": 326, "symmetry": "A1g", "allowed_in": "Raman", "gruneisen_parameter": -0.57, "slope_cm-1_per_GPa": -0.9, "kinetic_energy_and_motion": "O 90%"}, {"frequency_cm-1": 478, "symmetry": "Eg", "allowed_in": "Raman", "gruneisen_parameter": 2.5, "slope_cm-1_per_GPa": 5.6, "kinetic_energy_and_motion": "O 95%; stretches Nb–O"}, {"frequency_cm-1": 479, "symmetry": "B2u", "allowed_in": "neither Raman nor infrared", "gruneisen_parameter": 1.37, "slope_cm-1_per_GPa": 3.1, "kinetic_energy_and_motion": "O 92%; stretches Nb–O"}, {"frequency_cm-1": 481, "symmetry": "Eu", "allowed_in": "infrared", "gruneisen_parameter": 2.47, "slope_cm-1_per_GPa": 5.6, "kinetic_energy_and_motion": "O 96%; stretches Nb–O"}, {"frequency_cm-1": 485, "symmetry": "A2u", "allowed_in": "infrared", "gruneisen_parameter": 1.87, "slope_cm-1_per_GPa": 4.3, "kinetic_energy_and_motion": "O 85%; stretches Nb–O"}, {"frequency_cm-1": 487, "symmetry": "Eu", "allowed_in": "infrared", "gruneisen_parameter": 2.54, "slope_cm-1_per_GPa": 5.8, "kinetic_energy_and_motion": "O 90%; stretches Nb–O"}, {"frequency_cm-1": 499, "symmetry": "B1g", "allowed_in": "Raman", "gruneisen_parameter": 0.95, "slope_cm-1_per_GPa": 2.2, "kinetic_energy_and_motion": "O 95%; stretches Nb–O"}, {"frequency_cm-1": 513, "symmetry": "Eg", "allowed_in": "Raman", "gruneisen_parameter": 2.24, "slope_cm-1_per_GPa": 5.4, "kinetic_energy_and_motion": "O 92%; stretches Nb–O"}, {"frequency_cm-1": 516, "symmetry": "Eu", "allowed_in": "infrared", "gruneisen_parameter": 2.22, "slope_cm-1_per_GPa": 5.4, "kinetic_energy_and_motion": "O 92%; stretches Nb–O"}, {"frequency_cm-1": 538, "symmetry": "A2u", "allowed_in": "infrared", "gruneisen_parameter": 3.5, "slope_cm-1_per_GPa": 8.8, "kinetic_energy_and_motion": "O 98%; stretches Nb–O"}, {"frequency_cm-1": 558, "symmetry": "B2u", "allowed_in": "neither Raman nor infrared", "gruneisen_parameter": 1.74, "slope_cm-1_per_GPa": 4.6, "kinetic_energy_and_motion": "O 100%; stretches Nb–O"}, {"frequency_cm-1": 562, "symmetry": "A1g", "allowed_in": "Raman", "gruneisen_parameter": 0.83, "slope_cm-1_per_GPa": 2.2, "kinetic_energy_and_motion": "O 88%; stretches Nb–O"}, {"frequency_cm-1": 571, "symmetry": "A2u", "allowed_in": "infrared", "gruneisen_parameter": 1.54, "slope_cm-1_per_GPa": 4.1, "kinetic_energy_and_motion": "O 99%; stretches Nb–O"}], "bulk_modulus_GPa": 213, "percent_change_of_axes_for_1_percent_of_volume": {"a": 0.29, "c": 0.42}}, "structure": {"cell": {"a": 4.201, "c": 12.443}, "sites": [["Ba", "1a", 0, 0, 0], ["Nb", "1d", 0.5, 0.5, 0.5], ["Nb", "2h", 0.5, 0.5, 0.1684], ["Nb", "4i", 0, 0.5, 0.3285], ["O", "1c", 0.5, 0.5, 0], ["O", "2e", 0, 0.5, 0.5], ["O", "2g", 0, 0, 0.3345], ["O", "4i", 0, 0.5, 0.1608]], "relaxed_in": "r²SCAN", "starting_structure": "a measured one from the Crystallography Open Database"}, "ground_state": {"method": "r²SCAN", "program": "dft", "energy_above_hull_meV_per_atom": 0, "magnetic_order": "none"}, "notes_on_the_results": {"notes": ["If it's really a metal, free electrons largely hide the infrared lines.", "A separate calculation of its harmonic spectrum, by frozen waves, found no imaginary mode at its own wavevectors."]}, "run_times": {"this_property": ["r²SCAN relaxation in a fixed cell, 5 runs (17 atoms, 392 k-points): from 13 s (3 steps) to 35 s (4 steps) on 16 vCPUs, summing to 1.8 min.", "r²SCAN DFPT Γ-point phonons with their ground state, 3 runs (17 atoms, 392 k-points): 27 to 31 min each on 16 vCPUs, summing to 87 min.", "Together these used 24 vCPU-hours."]}}